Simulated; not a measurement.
{"formula": "Ba3Fe2InO8", "space_group": "P-3m1", "property": "refractive index and optical absorption", "method": {"name": "r²SCAN+U by independent particles, moved to HSE06's gap, without excitons, local fields, phonons or spin–orbit coupling", "program": "dft", "known_error": "Our tests don't cover a spectrum that fails its checks."}, "notes": ["HSE06 can hold up moments and open a false gap in a compound that is really a metal, as many with one d electron or a mixed valence are.", "The remaining notes are on the crystal's structure and ground state.", "In our tests on oxides, the gap in r²SCAN with a U missed measured ones by 0.5 eV on average, and was about as often too wide as too narrow.", "r²SCAN+U can choose the wrong magnetic order, or give one to a crystal that really has none."], "caution": "Some of these results are doubtful; see the notes after them.", "structure": {"cell": {"a": 5.861, "c": 7.47}, "sites": [["Ba", "1a", 0, 0, 0], ["Ba", "2d", "1/3", "2/3", 0.3448], ["Fe", "2d", "1/3", "2/3", 0.7815], ["In", "1b", 0, 0, 0.5], ["O", "2d", "1/3", "2/3", 0.0176], ["O", "6i", 0.1666, 0.8334, 0.6782]], "relaxed_in": "r²SCAN+U (U = 2.5 eV on Fe)", "starting_structure": "a calculated one from the Alexandria database"}, "values": {"refractive_index_at_589_nm": null, "onset_of_direct_absorption_at_1_per_μm_eV": null}, "ground_state": {"method": "r²SCAN+U", "program": "dft", "energy_above_hull_meV_per_atom": 74, "magnetic_order": "antiferromagnetic"}, "notes_on_the_results": {"notes": ["The unshifted direct gap is under 0.15 eV. The dipoles grow as one over that gap, and a shift doesn't shrink them, so the absorption near the edge can be far too high. So none of the figures in these notes is given as a value.", "Optical spectrum by independent particles, in the DFT code with r²SCAN+U, without excitons, local fields, phonons or spin–orbit coupling. Every transition is moved up by 0.19 eV, which makes the least direct gap 0.29 eV, as in HSE06. The band gap in HSE06 is 0.10 eV, and without phonons nothing is absorbed between the two.", "The transition across r²SCAN+U's least direct gap is weak: its Kane energy 2|p|²/m is 0.08 eV, as a mean over polarisations (0.12 across c and 0.00 along c). No transition at that point up to 3.0 eV higher has a mean Kane energy of 1 eV.", "Averaged over polarisations, absorption reaches 1 per μm (10⁴ cm⁻¹) at 0.29 eV, which is 0.19 eV above the band gap of 0.10 eV, and 10 per μm at 0.41 eV. At 589 nm (2.10 eV) it is 8.2 per μm.", "Some polarisation reaches 1 per μm at 0.29 eV, and at 0.44 eV all of them do, a spread of 0.15 eV. By axis, it is first reached at 0.29 eV across c and 0.35 eV along c.", "Up to 7 eV, the mean ε₂, smoothed by 0.1 eV, has 5 peaks, of which the lowest in energy and the most prominent are 41 at 0.5 eV, 1.2 at 2.0 eV, 3.3 at 4.8 eV and 3.4 at 6.4 eV.", "With the ions held, the mean permittivity is 25.02 in the static limit, for a long-wave index of 5.00 and a birefringence of 3.943. At 589 nm the mean refractive index is 1.69 (1.60 across c and 1.88 along c), with a birefringence of 0.610. That photon's energy lies above the direct gap, so the index there is the real part of a complex one, and can change fast with the wavelength. The mean index rises by 0.0636 from 656 to 486 nm, for an Abbe number of 10.7, which doesn't count, since the crystal absorbs at or near those wavelengths.", "Sunlight (AM1.5G) offers 69.0 mA/cm² above the band gap of 0.10 eV, of which a film 500 nm thick on a mirror, with no reflection at its front, absorbs 66.5 by direct transitions. With only the radiative loss of a perfect absorber with that gap, the film's efficiency would be 0.2%.", "The shift exceeds the gap that it corrects, so the strength of the absorption near the edge is uncertain. In a magnet one shift for all transitions is crude, and those within an ion's own shell, which colour many such crystals, are missing. Its magnetic order, with its orbitals, has less symmetry than the given structure, and so adds to any difference between polarisations. Domains, or warmth, would average that part out.", "The order of its spins splits polarisations that the given structure makes alike, so the spread of the onsets is unsure, and the birefringence may owe something to that order.", "The remaining notes are on the crystal's structure and ground state.", "In its magnetic order, a distortion strains the crystal by up to 1.1% and shifts atoms by up to 0.07 Å, which is averaged out in the structure that is given."]}, "run_times": {"this_property": ["HSE06 single point with band energies, 3 runs (28 atoms, 18 k-points, spin-polarised): from 62 s (bands at 5 k-points) to 1.8 min (bands at 10 k-points) on 16 vCPUs (AMD EPYC), summing to 3.9 min.", "PBEsol+U single point, 2 runs (28 atoms, 8 k-points, spin-polarised): 14 s each on 4 vCPUs (AMD EPYC).", "PBEsol+U search for the lowest filling of the orbitals (28 atoms, 8 k-points, spin-polarised, light settings): 13 s on 4 vCPUs (AMD EPYC).", "r²SCAN+U single point with independent-particle optics (28 atoms, 288 k-points, 265 bands, k·p interpolation between the k-points, spin-polarised): 2.8 min on 16 vCPUs (AMD EPYC).", "r²SCAN+U single point with independent-particle optics (28 atoms, 288 k-points, 1 k-point for the optics, 83 empty bands, spin-polarised): 3.7 min on 16 vCPUs (AMD EPYC).", "Together these used 2.8 vCPU-hours."]}}